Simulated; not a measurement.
{"formula": "Ba2Pt4AgIn3", "space_group": "P-4m2", "property": "relaxed structure and formation energy", "method": {"name": "r²SCAN", "program": "our DFT code", "known_error": "On alloys and other crystals with few anions or none in our tests, it missed measured formation enthalpies by 0.05 eV per atom and volumes by 1.5% on average. Its competing phases and elements may have used any of our builds. Put on one zero, their energies agreed within 0.13 meV per atom in nine of ten, but about one magnetic run in fifty ended in another state."}, "notes": ["A learned potential took the relaxation's first steps, and DFT finished it. No distortion of lower symmetry was looked for, except any that an order of spins or orbitals brings, so the crystal may be unstable against one.", "The values with spin–orbit coupling rest on a further run, with no atom moved. All the others leave it out. In our tests on six compounds, our DFT code and VASP differed by 0.01 eV per atom on average in the coupling's effect on the formation energy.", "The hull is built from a list of measured and predicted phases of these elements, in the same method. Most of those were relaxed by a learned potential and then loosely by DFT, which in a few left the potential's cell as it was.", "In our tests the cohesive energies of 22 transition metals missed by 0.4 eV per atom on average, and a compound carries its elements' errors in proportion.", "The states at the Fermi level are averaged over about 0.1 eV.", "A label such as Pt1 counts that element's sites, in the structure's order.", "The formation energy is relative to bcc Ba, fcc Pt, fcc Ag and tetragonal In.", "Our list of phases has no other structure of this formula, so none was compared."], "values": {"formation_energy_eV_per_atom": -0.684, "energy_above_hull_meV_per_atom": 38, "cohesive_energy_eV_per_atom": 4.37, "band_gap_eV": 0.0, "states_at_fermi_level_per_eV_per_atom": 0.47, "unenhanced_sommerfeld_coefficient_mJ_per_K2_per_mol_of_atoms": 1.1, "density_g_per_cm3": 10.37, "volume_Å3_per_atom": 24.13, "magnetic_order": "none", "formation_energy_with_spin_orbit_eV_per_atom": -0.647, "band_gap_with_spin_orbit_eV": 0.0, "states_at_fermi_level_with_spin_orbit_per_eV_per_atom": 0.48, "dimensions_of_bonding": 3, "is_polar": false, "nearest_neighbours_Å": {"Pt–In": 2.67, "Pt–Ag": 2.77, "Ba–Pt": 3.56}, "neighbours": {"Ba": "8 Pt (4 at 3.56 and 4 at 3.58 Å), 2 Ag at 3.61 Å and 6 In (2 at 3.61 and 4 at 3.62 Å)", "Pt1 and Pt2": "4 In at 2.69 Å, 4 Pt at 3.34 Å and 4 Ba at 3.56 Å", "Pt3": "3 In (1 at 2.67 and 2 at 2.77 Å), 2 Ag at 2.77 Å and 4 Ba at 3.58 Å", "Ag": "4 Pt at 2.77 Å, 4 In at 3.34 Å and 4 Ba at 3.61 Å [distorted cuboctahedron]", "In1": "4 Pt at 2.77 Å, 4 Ag at 3.34 Å and 4 Ba at 3.61 Å [distorted cuboctahedron]", "In2": "5 Pt (1 at 2.67 and 4 at 2.69 Å) and 4 Ba at 3.62 Å"}, "lowest_mixture_of_other_formulas": [{"formula": "Ba4Pt9In13", "space_group": "P-6m2", "share_of_atoms": 0.6, "formation_energy_eV_per_atom": -0.765, "structure_is_by_analogy": true}, {"formula": "BaPt2", "space_group": "Fd-3m", "share_of_atoms": 0.185, "formation_energy_eV_per_atom": -0.863, "structure_is_from": "the Materials Project"}, {"formula": "Ba2Pt3", "space_group": "Cmce", "share_of_atoms": 0.115, "formation_energy_eV_per_atom": -0.903, "structure_is_from": "OQMD"}, {"formula": "Ag", "share_of_atoms": 0.1}], "energy_above_that_mixture_meV_per_atom": 38}, "structure": {"cell": {"a": 4.727, "c": 10.798}, "sites": [["Ba", "2g", 0, 0.5, 0.2468], ["Pt", "1a", 0, 0, 0], ["Pt", "1b", 0.5, 0.5, 0], ["Pt", "2g", 0, 0.5, 0.6338], ["Ag", "1c", 0.5, 0.5, 0.5], ["In", "1d", 0, 0, 0.5], ["In", "2g", 0, 0.5, 0.881]], "relaxed_in": "r²SCAN", "before_relaxation": {"source": "a calculated one from the Alexandria database", "space_group": "P-4m2", "cell": {"a": 4.78, "c": 10.844}, "sites": [["Ba", "2g", 0, 0.5, 0.2467], ["Pt", "1a", 0, 0, 0], ["Pt", "1b", 0.5, 0.5, 0], ["Pt", "2g", 0, 0.5, 0.6338], ["Ag", "1c", 0.5, 0.5, 0.5], ["In", "1d", 0, 0, 0.5], ["In", "2g", 0, 0.5, 0.8812]]}}, "notes_on_the_results": {"notes": ["No lower state came from starting with parallel or opposed spins."]}, "run_times": {"relaxation_and_ground_state": ["The learned potential PET-MAD, first guess at the structure, which DFT may not use (10 atoms): 11 s on 4 vCPUs (AMD EPYC).", "Our DFT code, r²SCAN single point, 11 runs: from 17 s (10 atoms, 128 k-points, light settings) to 69 s (20 atoms, 64 k-points, spin-polarised, light settings) on 4 vCPUs (AMD EPYC), summing to 6.2 min.", "Our DFT code, r²SCAN single point (20 atoms, 64 k-points, spin-polarised, light settings): 32 s on 16 vCPUs (AMD EPYC).", "Our DFT code, r²SCAN relaxation, 2 runs (10 atoms, 5 steps): 13 s (192 k-points) and 20 s (384 k-points) on 16 vCPUs (AMD EPYC).", "Our DFT code, r²SCAN single point with band energies (10 atoms, 196 k-points, bands at 93 k-points): 15 s on 16 vCPUs (AMD EPYC).", "Our DFT code, r²SCAN single point with density of states (10 atoms, 72 k-points, 576-point k-mesh for the density of states): 50 s on 4 vCPUs (AMD EPYC).", "Our DFT code, r²SCAN+SOC single point with density of states (10 atoms, 72 k-points, 576-point k-mesh for the density of states): 28 s on 16 vCPUs (AMD EPYC).", "Together these used 58 vCPU-minutes."]}}